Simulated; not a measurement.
{"material": "Pt₃Sn(111) on MgF₂(110) (rutile structure)", "family": "metal films on oxides and halides", "design": {"metal": "Pt3Sn(111)", "substrate": "MgF2(110)"}, "interface": "Pt₃Sn(111) on MgF₂(110) (rutile structure)", "metal_structure": "L1₂", "model": "A clean film on a clean face, at 0 K. It is strained to a common cell with at least six of its atoms to a layer, and never to a smaller one or a multiple of that, even where the two lattices match, so it usually meets the face at many different sites. The work of adhesion is the work to part them, or twice the metal's surface energy if that is less. The contact angle follows from it by the Young–Dupré equation.", "method": "r²SCAN+rVV10 with PAW at 450 eV, in the DFT code. The learned potential PET-MAD searched for the face's reconstruction and the film's placing, and DFT relaxed the lowest that it found, with the ceramic's lower half held and the film's outer layers rigid. There is no dipole correction. Each material's crystal and surface energy, and an insulator's band edges, were calculated once beforehand, and aren't among this design's timed runs.", "check_against_measurements": {"summary": "The work of adhesion was compared with published wetting, mostly read at second hand (Harding 1970, Ogino 1973, Li 1992, Gladkikh 2015, and others). Nearly all is of liquid drops, whose works were divided by 0.78, the median ratio of the liquids' measured tensions to the calculated surface energies. On 46 pairs, changes were 0.73 J/m² off, against 0.84 for predicting none, but changes of substrate alone were no better than predicting none, and Fe, Co and Ni on silica came out about 1 J/m² too low. So the least change is supported only for a change of metal. A single contact angle, fitted to all pairs, does better, at 0.60. Pairs that reacted in the laboratory were left out, though some are allowed here, such as Ti on MgO. The angle was not scored, and the height and the barrier are unchecked. Three pairs that were found later, on Y₂O₃ and BaTiO₃, were missed by 0.4 to 0.6 J/m², and leave those figures nearly as they are. Only 16 of the listed crystals were compared, so the rest are unchecked, as are films of Sb, Bi and compounds.", "properties": {"work of adhesion": {"bar": "missed, with an error in a change of 0.73 J/m² where at most 0.45 was allowed, and 73% of signs right where 80% were needed", "least_change_taken_as_resolved": "0.8 J/m²"}}, "failed": {"a work of adhesion's change between two substrates": "an error in a change of 0.68 J/m², against a bar of 0.45 and 0.60 for predicting no change"}}, "known_limit": "The work to part is the strained film's, while the metal's surface energy is the unstrained one. The contact angle, the cap on the work of adhesion and any interface energy therefore mix the two, and may be biased where the strain changes the film's area by over 5%, as it does in this cell. The size of that bias wasn't calculated.", "warnings": ["To fit the cell, the film is strained by over 7% in one direction, far more than a thick film would hold. The work to part is that strained film's, while the metal's surface energy, which sets the contact angle and caps the work of adhesion, is the unstrained one.", "The film is perfectly ordered, and none of its elements is let gather at a face. Its contact angle is only formal."], "work_of_adhesion_J_per_m2": 0.48, "work_to_part_J_per_m2": 0.48, "work_to_part_before_sides_relax_J_per_m2": 0.56, "work_to_part_by_PET_MAD_J_per_m2": 0.14, "given_back_as_sides_relax_J_per_m2": {"film": 0.02, "ceramic": 0.06}, "contact_angle_degrees": 136, "metal_surface_energy_J_per_m2": 1.71, "ceramic_surface_energy_mean_of_both_faces_J_per_m2": 0.91, "first_layer_above_highest_ceramic_atom_angstrom": 2.39, "first_layer_to_nearest_ceramic_atom": {"Pt–F": {"least_angstrom": 2.57, "mean_angstrom": 3.17, "film_atoms": 12, "film_atoms_near_the_least": 4, "near_means_within_angstrom": 0.35}, "Pt–Mg": {"least_angstrom": 3.69, "mean_angstrom": 3.85, "film_atoms": 12, "film_atoms_near_the_least": 10, "near_means_within_angstrom": 0.35}, "Sn–F": {"least_angstrom": 2.43, "mean_angstrom": 2.98, "film_atoms": 4, "film_atoms_near_the_least": 2, "near_means_within_angstrom": 0.35}, "Sn–Mg": {"least_angstrom": 3.69, "mean_angstrom": 3.74, "film_atoms": 4, "film_atoms_near_the_least": 4, "near_means_within_angstrom": 0.35}}, "in_the_top_angstrom_of_a_cell_of_the_bare_face": "1 F", "area_angstrom2": 118.7, "film_principal_strains": [0.0716, -0.0055], "angle_as_laid_between_film_shortest_in_plane_bond_and_face_shortest_repeat_degrees": 0.0, "k_mesh": [4, 2, 1], "electron_barrier_with_HSE06_edges_eV": 3.32, "ceramic_HSE06_gap_on_its_mesh_eV": 9.54, "barrier_range_over_the_middle_atoms_eV": 1.28, "barrier_definition": "The bulk's HSE06 conduction edge, lined up on the electrostatic potential at the slab's middle atoms, less the slab's r²SCAN+rVV10 Fermi level. The range is the span of those atoms' line-ups. That span is between single sites of a thin, relaxed slab, and isn't the mean's error. In 173 test designs the innermost atoms alone moved the mean by at most about 0.25 eV.", "bulk_HSE06_and_r2SCAN_edges_seconds_on_16_CPUs": 7, "crystals": ["Pt₃Sn is indexed in Pm-3m, with a = 4.010 Å, as DFT relaxed it. It started from the Crystallography Open Database's entry 1523555, which PET-MAD relaxed first."], "structure_relaxed_by_PET_MAD": {"cell_angstrom": [[0.0, 6.076, 0.0], [-19.534, 0.0, 0.0], [0.0, 0.0, 29.257]], "elements": ["F", "F", "F", "F", "F", "F", "Mg", "Mg", "Mg", "Mg", "Mg", "Mg", "Mg", "Mg", "Mg", "Mg", "Mg", "Mg", "F", "F", "F", "F", "F", "F", "F", "F", "F", "F", "F", "F", "F", "F", "F", "F", "F", "F", "F", "F", "F", "F", "F", "F", "Mg", "Mg", "Mg", "Mg", "Mg", "Mg", "Mg", "Mg", "Mg", "Mg", "Mg", "Mg", "F", "F", "F", "F", "F", "F", "F", "F", "F", "F", "F", "F", "F", "F", "F", "F", "F", "F", "F", "F", "F", "F", "F", "F", "Mg", "Mg", "Mg", "Mg", "Mg", "Mg", "Mg", "Mg", "Mg", "Mg", "Mg", "Mg", "F", "F", "F", "F", "F", "F", "F", "F", "F", "F", "F", "F", "F", "F", "F", "F", "F", "F", "Pt", "Pt", "Pt", "Pt", "Pt", "Pt", "Pt", "Pt", "Pt", "Pt", "Pt", "Pt", "Sn", "Sn", "Sn", "Sn", "Pt", "Pt", "Pt", "Pt", "Pt", "Pt", "Pt", "Pt", "Pt", "Pt", "Pt", "Pt", "Sn", "Sn", "Sn", "Sn", "Pt", "Pt", "Pt", "Pt", "Pt", "Pt", "Pt", "Pt", "Pt", "Pt", "Pt", "Pt", "Sn", "Sn", "Sn", "Sn", "Pt", "Pt", "Pt", "Pt", "Pt", "Pt", "Pt", "Pt", "Pt", "Pt", "Pt", "Pt", "Sn", "Sn", "Sn", "Sn"], "positions_angstrom": [[-3.255, 6.072, 5.5], [-9.766, 6.072, 5.5], [-16.277, 6.072, 5.5], [-3.255, 3.034, 5.5], [-9.766, 3.034, 5.5], [-16.277, 3.034, 5.5], [-3.253, 1.515, 6.635], [-9.764, 1.515, 6.635], [-16.276, 1.515, 6.635], [-3.253, 4.553, 6.635], [-9.764, 4.553, 6.635], [-16.276, 4.553, 6.635], [-19.531, 6.073, 6.85], [-6.509, 6.073, 6.85], [-13.02, 6.073, 6.85], [-19.531, 3.035, 6.85], [-6.509, 3.035, 6.85], [-13.02, 3.035, 6.85], [-5.281, 1.516, 6.673], [-11.793, 1.516, 6.673], [-18.304, 1.516, 6.673], [-5.281, 4.554, 6.673], [-11.793, 4.554, 6.673], [-18.304, 4.554, 6.673], [-1.224, 1.516, 6.669], [-7.736, 1.516, 6.669], [-14.247, 1.516, 6.669], [-1.224, 4.554, 6.669], [-7.736, 4.554, 6.669], [-14.247, 4.554, 6.669], [-3.253, 6.074, 8.052], [-9.764, 6.074, 8.052], [-16.276, 6.074, 8.052], [-3.253, 3.036, 8.052], [-9.764, 3.036, 8.052], [-16.276, 3.036, 8.052], [-19.533, 6.076, 8.766], [-6.511, 6.076, 8.766], [-13.022, 6.076, 8.766], [-19.533, 3.038, 8.766], [-6.511, 3.038, 8.766], [-13.022, 3.038, 8.766], [0.0, 1.519, 10.04], [-6.511, 1.519, 10.04], [-13.023, 1.519, 10.04], [0.0, 4.557, 10.04], [-6.511, 4.557, 10.04], [-13.023, 4.557, 10.04], [-3.256, 0.0, 10.04], [-9.767, 0.0, 10.04], [-16.279, 0.0, 10.04], [-3.256, 3.038, 10.04], [-9.767, 3.038, 10.04], [-16.279, 3.038, 10.04], [-1.971, 1.519, 10.04], [-8.483, 1.519, 10.04], [-14.994, 1.519, 10.04], [-1.971, 4.557, 10.04], [-8.483, 4.557, 10.04], [-14.994, 4.557, 10.04], [-4.54, 1.519, 10.04], [-11.052, 1.519, 10.04], [-17.563, 1.519, 10.04], [-4.54, 4.557, 10.04], [-11.052, 4.557, 10.04], [-17.563, 4.557, 10.04], [-19.534, 6.073, 11.358], [-6.523, 6.076, 11.337], [-13.023, 6.078, 11.354], [-19.529, 3.037, 11.341], [-6.517, 3.033, 11.357], [-13.032, 3.041, 11.347], [-3.248, 6.057, 12.037], [-9.76, 6.094, 12.023], [-16.293, 6.09, 12.035], [-3.251, 3.016, 12.036], [-9.756, 3.043, 12.034], [-16.291, 3.066, 12.024], [-3.26, 1.485, 13.384], [-9.782, 1.531, 13.376], [-16.277, 1.564, 13.335], [-3.266, 4.526, 13.378], [-9.773, 4.586, 13.34], [-16.27, 4.582, 13.376], [-19.537, 6.071, 13.306], [-6.532, 6.06, 13.261], [-13.011, 6.092, 13.314], [-19.526, 3.028, 13.268], [-6.515, 3.03, 13.312], [-13.036, 3.051, 13.295], [-5.279, 1.493, 13.421], [-11.782, 1.54, 13.411], [-18.282, 1.519, 13.432], [-5.277, 4.55, 13.404], [-11.779, 4.562, 13.396], [-18.28, 4.558, 13.437], [-1.242, 1.512, 13.426], [-7.768, 1.515, 13.448], [-14.273, 1.527, 13.396], [-1.239, 4.537, 13.444], [-7.771, 4.548, 13.422], [-14.268, 4.582, 13.428], [-3.268, 6.031, 14.57], [-9.806, 6.085, 14.548], [-16.245, 6.134, 14.552], [-3.278, 2.998, 14.561], [-9.831, 3.077, 14.554], [-16.23, 3.064, 14.554], [-8.104, 8.305, 17.068], [-22.718, 5.212, 17.059], [-17.892, 8.251, 17.073], [-13.048, 5.264, 16.97], [-10.716, 6.915, 17.035], [-25.371, 3.933, 16.969], [-20.436, 6.96, 16.984], [-15.604, 3.899, 17.032], [-8.42, 5.184, 17.048], [-23.09, 8.295, 17.044], [-18.174, 5.276, 17.02], [-13.271, 8.344, 16.934], [-10.751, 3.638, 16.828], [-25.382, 6.722, 16.863], [-20.409, 3.676, 16.848], [-15.525, 6.705, 16.84], [-10.062, 5.279, 19.241], [-24.729, 8.334, 19.216], [-19.84, 5.287, 19.218], [-14.906, 8.294, 19.222], [-12.427, 3.729, 19.211], [-7.553, 6.742, 19.23], [-22.202, 3.725, 19.244], [-17.301, 6.742, 19.238], [-9.938, 8.391, 19.219], [-24.585, 5.357, 19.215], [-19.722, 8.387, 19.233], [-14.818, 5.326, 19.227], [-12.424, 6.864, 19.136], [-7.509, 3.821, 19.18], [-22.176, 6.866, 19.151], [-17.298, 3.807, 19.174], [-11.701, 8.317, 21.442], [-26.352, 5.279, 21.442], [-21.468, 8.317, 21.442], [-16.585, 5.279, 21.442], [-9.26, 3.76, 21.442], [-23.91, 6.798, 21.442], [-19.027, 3.76, 21.442], [-14.143, 6.798, 21.442], [-11.701, 5.279, 21.442], [-26.352, 8.317, 21.442], [-21.468, 5.279, 21.442], [-16.585, 8.317, 21.442], [-9.26, 6.798, 21.442], [-23.91, 3.76, 21.442], [-19.027, 6.798, 21.442], [-14.143, 3.76, 21.442], [-8.446, 8.317, 23.757], [-23.096, 5.279, 23.757], [-18.213, 8.317, 23.757], [-13.329, 5.279, 23.757], [-10.887, 6.798, 23.757], [-25.538, 3.76, 23.757], [-20.654, 6.798, 23.757], [-15.771, 3.76, 23.757], [-8.446, 5.279, 23.757], [-23.096, 8.317, 23.757], [-18.213, 5.279, 23.757], [-13.329, 8.317, 23.757], [-10.887, 3.76, 23.757], [-25.538, 6.798, 23.757], [-20.654, 3.76, 23.757], [-15.771, 6.798, 23.757]]}, "structure_relaxed_by_DFT": {"cell_angstrom": [[0.0, 6.076, 0.0], [-19.534, 0.0, 0.0], [0.0, 0.0, 29.257]], "elements": ["F", "F", "F", "F", "F", "F", "Mg", "Mg", "Mg", "Mg", "Mg", "Mg", "Mg", "Mg", "Mg", "Mg", "Mg", "Mg", "F", "F", "F", "F", "F", "F", "F", "F", "F", "F", "F", "F", "F", "F", "F", "F", "F", "F", "F", "F", "F", "F", "F", "F", "Mg", "Mg", "Mg", "Mg", "Mg", "Mg", "Mg", "Mg", "Mg", "Mg", "Mg", "Mg", "F", "F", "F", "F", "F", "F", "F", "F", "F", "F", "F", "F", "F", "F", "F", "F", "F", "F", "F", "F", "F", "F", "F", "F", "Mg", "Mg", "Mg", "Mg", "Mg", "Mg", "Mg", "Mg", "Mg", "Mg", "Mg", "Mg", "F", "F", "F", "F", "F", "F", "F", "F", "F", "F", "F", "F", "F", "F", "F", "F", "F", "F", "Pt", "Pt", "Pt", "Pt", "Pt", "Pt", "Pt", "Pt", "Pt", "Pt", "Pt", "Pt", "Sn", "Sn", "Sn", "Sn", "Pt", "Pt", "Pt", "Pt", "Pt", "Pt", "Pt", "Pt", "Pt", "Pt", "Pt", "Pt", "Sn", "Sn", "Sn", "Sn", "Pt", "Pt", "Pt", "Pt", "Pt", "Pt", "Pt", "Pt", "Pt", "Pt", "Pt", "Pt", "Sn", "Sn", "Sn", "Sn", "Pt", "Pt", "Pt", "Pt", "Pt", "Pt", "Pt", "Pt", "Pt", "Pt", "Pt", "Pt", "Sn", "Sn", "Sn", "Sn"], "positions_angstrom": [[-3.255, 6.072, 5.5], [-9.766, 6.072, 5.5], [-16.277, 6.072, 5.5], [-3.255, 3.034, 5.5], [-9.766, 3.034, 5.5], [-16.277, 3.034, 5.5], [-3.253, 1.515, 6.635], [-9.764, 1.515, 6.635], [-16.276, 1.515, 6.635], [-3.253, 4.553, 6.635], [-9.764, 4.553, 6.635], [-16.276, 4.553, 6.635], [-19.531, 6.073, 6.85], [-6.509, 6.073, 6.85], [-13.02, 6.073, 6.85], [-19.531, 3.035, 6.85], [-6.509, 3.035, 6.85], [-13.02, 3.035, 6.85], [-5.281, 1.516, 6.673], [-11.793, 1.516, 6.673], [-18.304, 1.516, 6.673], [-5.281, 4.554, 6.673], [-11.793, 4.554, 6.673], [-18.304, 4.554, 6.673], [-1.224, 1.516, 6.669], [-7.736, 1.516, 6.669], [-14.247, 1.516, 6.669], [-1.224, 4.554, 6.669], [-7.736, 4.554, 6.669], [-14.247, 4.554, 6.669], [-3.253, 6.074, 8.052], [-9.764, 6.074, 8.052], [-16.276, 6.074, 8.052], [-3.253, 3.036, 8.052], [-9.764, 3.036, 8.052], [-16.276, 3.036, 8.052], [-19.533, 6.076, 8.766], [-6.511, 6.076, 8.766], [-13.022, 6.076, 8.766], [-19.533, 3.038, 8.766], [-6.511, 3.038, 8.766], [-13.022, 3.038, 8.766], [0.0, 1.519, 10.04], [-6.511, 1.519, 10.04], [-13.023, 1.519, 10.04], [0.0, 4.557, 10.04], [-6.511, 4.557, 10.04], [-13.023, 4.557, 10.04], [-3.256, 0.0, 10.04], [-9.767, 0.0, 10.04], [-16.279, 0.0, 10.04], [-3.256, 3.038, 10.04], [-9.767, 3.038, 10.04], [-16.279, 3.038, 10.04], [-1.971, 1.519, 10.04], [-8.483, 1.519, 10.04], [-14.994, 1.519, 10.04], [-1.971, 4.557, 10.04], [-8.483, 4.557, 10.04], [-14.994, 4.557, 10.04], [-4.54, 1.519, 10.04], [-11.052, 1.519, 10.04], [-17.563, 1.519, 10.04], [-4.54, 4.557, 10.04], [-11.052, 4.557, 10.04], [-17.563, 4.557, 10.04], [-19.534, 6.074, 11.344], [-6.514, 6.078, 11.323], [-13.028, 6.076, 11.337], [-19.529, 3.038, 11.334], [-6.506, 3.031, 11.35], [-13.035, 3.042, 11.327], [-3.248, 6.048, 12.022], [-9.757, 6.097, 11.989], [-16.307, 6.091, 12.009], [-3.253, 3.006, 12.02], [-9.751, 3.041, 12.001], [-16.306, 3.071, 12.0], [-3.262, 1.466, 13.386], [-9.788, 1.531, 13.363], [-16.27, 1.568, 13.317], [-3.272, 4.508, 13.377], [-9.782, 4.586, 13.311], [-16.265, 4.584, 13.366], [-19.536, 6.071, 13.308], [-6.545, 6.057, 13.264], [-13.014, 6.091, 13.325], [-19.521, 3.03, 13.279], [-6.524, 3.03, 13.335], [-13.034, 3.047, 13.293], [-5.282, 1.486, 13.406], [-11.781, 1.536, 13.327], [-18.278, 1.518, 13.394], [-5.276, 4.55, 13.358], [-11.784, 4.561, 13.329], [-18.278, 4.563, 13.4], [-1.242, 1.51, 13.384], [-7.778, 1.516, 13.396], [-14.28, 1.53, 13.32], [-1.242, 4.537, 13.404], [-7.784, 4.545, 13.346], [-14.273, 4.574, 13.366], [-3.266, 6.011, 14.564], [-9.803, 6.08, 14.502], [-16.203, 6.143, 14.522], [-3.264, 2.979, 14.55], [-9.898, 3.084, 14.515], [-16.214, 3.065, 14.529], [-8.133, 8.347, 17.022], [-22.749, 5.229, 17.013], [-17.856, 8.235, 17.043], [-13.018, 5.277, 16.926], [-10.745, 6.916, 17.011], [-25.411, 3.936, 16.934], [-20.45, 6.964, 16.987], [-15.585, 3.883, 16.998], [-8.453, 5.166, 17.004], [-23.139, 8.306, 17.004], [-18.183, 5.231, 17.002], [-13.282, 8.267, 16.895], [-10.77, 3.626, 16.796], [-25.457, 6.717, 16.882], [-20.446, 3.67, 16.883], [-15.557, 6.671, 16.808], [-10.071, 5.294, 19.189], [-24.732, 8.368, 19.174], [-19.839, 5.316, 19.192], [-14.91, 8.309, 19.177], [-12.437, 3.711, 19.159], [-7.555, 6.742, 19.182], [-22.186, 3.729, 19.182], [-17.299, 6.724, 19.203], [-9.935, 8.37, 19.184], [-24.568, 5.334, 19.178], [-19.689, 8.376, 19.205], [-14.802, 5.311, 19.183], [-12.431, 6.844, 19.133], [-7.541, 3.821, 19.161], [-22.206, 6.873, 19.128], [-17.293, 3.797, 19.16], [-11.689, 8.319, 21.396], [-26.34, 5.281, 21.396], [-21.456, 8.319, 21.396], [-16.573, 5.281, 21.396], [-9.247, 3.762, 21.396], [-23.898, 6.8, 21.396], [-19.014, 3.762, 21.396], [-14.131, 6.8, 21.396], [-11.689, 5.281, 21.396], [-26.34, 8.319, 21.396], [-21.456, 5.281, 21.396], [-16.573, 8.319, 21.396], [-9.247, 6.8, 21.396], [-23.898, 3.762, 21.396], [-19.014, 6.8, 21.396], [-14.131, 3.762, 21.396], [-8.434, 8.319, 23.711], [-23.084, 5.281, 23.711], [-18.201, 8.319, 23.711], [-13.317, 5.281, 23.711], [-10.875, 6.8, 23.711], [-25.526, 3.762, 23.711], [-20.642, 6.8, 23.711], [-15.759, 3.762, 23.711], [-8.434, 5.281, 23.711], [-23.084, 8.319, 23.711], [-18.201, 5.281, 23.711], [-13.317, 8.319, 23.711], [-10.875, 3.762, 23.711], [-25.526, 6.8, 23.711], [-20.642, 3.762, 23.711], [-15.759, 6.8, 23.711]]}, "run_times": ["search of a film's placings with PET-MAD (172 atoms): 91 s on 16 vCPUs (AMD EPYC).", "r²SCAN+rVV10 relaxation of a slab, 5 runs (64 to 172 atoms): 49 to 397 s each on 16 vCPUs (AMD EPYC, Intel Xeon).", "r²SCAN+rVV10 levels of a slab (172 atoms): 184 s on 16 vCPUs (AMD EPYC)."]}